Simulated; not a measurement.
{"formula": "CaYCo4P4", "space_group": "P4/mmm", "property": "electric field gradients and quadrupole couplings", "method": {"name": "r²SCAN", "program": "dft", "known_error": "In our tests on 74 crystals, none a known magnet or with a U, 83 quadrupole couplings lay typically 10% from the measured ones, but small ones can be far off, and in four salts with nearly degenerate d orbitals Fe's Mössbauer splittings were mostly 1.6 to 3 times too large."}, "notes": ["The gradients are for atoms at rest. Vzz is the tensor's principal value of largest size. A coupling is the size of eQVzz/h, for the isotope's tabulated quadrupole moment Q (Stone, IAEA, INDC(NDS)-0833, 2021). A site's number counts its element's sites in the structure's order.", "The gradients are those of the magnetic state, whose order, uneven filling of the orbitals or slight distortion can give a site a gradient or an asymmetry that the structure's symmetry forbids. Where it makes a site's atoms differ, the largest is given. An NQR line leaves out the hyperfine field of that order, which would split it.", "The remaining notes are on the crystal's structure and ground state.", "r²SCAN can give a metal moments that are too large, or that the real one lacks, and can choose the wrong order."], "caution": "Some of these results are doubtful; see the notes after them.", "structure": {"cell": {"a": 3.84, "c": 9.391}, "sites": [["Ca", "1a", 0, 0, 0], ["Y", "1d", 0.5, 0.5, 0.5], ["Co", "4i", 0, 0.5, 0.2524], ["P", "2g", 0, 0, 0.3698], ["P", "2h", 0.5, 0.5, 0.1315]], "relaxed_in": "r²SCAN", "starting_structure": "a guess, made by putting other elements into another crystal's structure, and relaxing or resizing it with learned potentials"}, "values": {"sites": {"Ca": {"Vzz_1e21_V_per_m2": -0.87, "asymmetry": 0.0, "isotope": "43Ca", "quadrupole_coupling_size_MHz": 0.859, "highest_NQR_line_MHz": 0.184}, "Y": {"Vzz_1e21_V_per_m2": -2.33, "asymmetry": 0.0}, "Co": {"Vzz_1e21_V_per_m2": -2.45, "asymmetry": 0.31, "Vzz_axis": "along c", "isotope": "59Co", "quadrupole_coupling_size_MHz": 24.9, "highest_NQR_line_MHz": 5.28}, "P1": {"Vzz_1e21_V_per_m2": 5.52, "asymmetry": 0.0}, "P2": {"Vzz_1e21_V_per_m2": 6.12, "asymmetry": 0.0}}}, "ground_state": {"method": "r²SCAN", "program": "dft", "energy_above_hull_meV_per_atom": 0, "magnetic_order": "ferromagnetic"}, "notes_on_the_results": {"notes": ["By Löwdin's projections, Co's d orbitals hold 8.02 electrons, and dxy + dx²−y² − (dxz + dyz)/2 − dz² is −0.15, with z along the axis of Vzz. These counts move charge from anions to cations, so they compare only between sites with like neighbours, and to about 0.03 electron. A positive imbalance makes Vzz more positive, but uneven p orbitals, which aren't counted, often outweigh it.", "At Ca, Y, P1 and P2, a coarser mesh of k-points may change the gradient by up to a quarter, or by 0.04 × 10²¹ V/m² where it is small."]}, "run_times": {"this_property": ["r²SCAN single point with electric field gradients, 2 runs (10 atoms, spin-polarised): 37 s (1,352 k-points) and 52 s (2,700 k-points) on 16 vCPUs (AMD EPYC).", "r²SCAN single point (10 atoms, 648 k-points, spin-polarised): 89 s on 4 vCPUs (AMD EPYC).", "Together these used 30 vCPU-minutes."]}}